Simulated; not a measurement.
{"formula": "LaGdOs2P2O2", "space_group": "P4mm", "property": "band gap", "method": {"name": "HSE06, without phonons or spin–orbit coupling", "program": "dft", "known_error": "In our tests HSE06 left no gap in two magnets that are measured to have one of about 1 eV or more."}, "notes": ["The calculation keeps the crystal's symmetry, so it could miss a gap that needs orbitals or charges to order, or atoms to pair.", "The remaining notes are on the crystal's structure and ground state.", "r²SCAN can choose the wrong magnetic order in a metal."], "caution": "The crystal's structure or ground state is in some doubt; see the notes after the results.", "structure": {"cell": {"a": 4.024, "c": 8.277}, "sites": [["La", "1a", 0, 0, 0], ["Gd", "1b", 0.5, 0.5, 0.2822], ["Os", "2c", 0.5, 0, 0.6351], ["P", "1a", 0, 0, 0.4931], ["P", "1b", 0.5, 0.5, 0.7802], ["O", "2c", 0.5, 0, 0.1514]], "relaxed_in": "r²SCAN", "starting_structure": "a calculated one from the Open Quantum Materials Database"}, "values": {"band_gap_eV": 0.0}, "ground_state": {"method": "r²SCAN", "program": "dft", "energy_above_hull_meV_per_atom": 3, "band_gap_eV": 0.0, "band_gap_with_spin_orbit_eV": 0.0, "magnetic_order": "antiferromagnetic", "kind_of_order_is_decided_in_this_method": false}, "notes_on_the_results": {"notes": ["The valence and conduction bands overlap, by at least 0.14 eV.", "The remaining notes are on the crystal's structure and ground state.", "The magnetic order is undecided, since the lowest states are too close to rank with confidence.", "The ground state's bands, in r²SCAN, touch or overlap only slightly, and that functional can close a real gap."]}, "run_times": {"this_property": ["HSE06 single point with band energies (16 atoms, 64 k-points, bands at 9 k-points, spin-polarised): 1.9 min on 16 vCPUs (AMD EPYC).", "HSE06 single point with band energies (16 atoms, 64 k-points, bands at 9 k-points, spin-polarised): 84 s on 32 vCPUs (AMD EPYC).", "PBEsol+U single point, 2 runs (16 atoms, 8 k-points, spin-polarised): 9 to 10 s each on 4 vCPUs.", "PBEsol+U search for the lowest filling of the orbitals (16 atoms, 8 k-points, spin-polarised, light settings): 6 s on 4 vCPUs (AMD EPYC).", "Together these used 76 vCPU-minutes."]}}